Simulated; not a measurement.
{"formula": "C20H32Cl9In3P4", "space_group": "P1", "property": "refractive index and optical absorption", "method": {"name": "r²SCAN+rVV10 by independent particles, moved to HSE06's gap, without excitons, local fields, phonons or spin–orbit coupling", "program": "dft", "known_error": "In our tests on 54 crystals with direct gaps over 1.2 eV, it missed the refractive index measured below the gap by 3% on average, while Abbe numbers were about a quarter too high, and absorption near the edge was often only half the measured."}, "notes": ["Local fields would lower the index and the absorption most for light polarised perpendicular to its chains.", "The onsets rest on HSE06's gap, which is too narrow in such halides, and leave out excitons, which lower a real edge and so take back part of that error. In our tests on five, that gap lay from 1.5 eV under the measured edge of absorption to 0.3 above it.", "Coordinates of k are in the reciprocal axes of the conventional cell.", "The remaining notes are on the crystal's structure and ground state.", "The gap in r²SCAN+rVV10 is typically 20 to 30% too narrow, by our tests."], "values": {"refractive_index_at_long_wavelengths": 1.74, "electronic_permittivity": 3.03, "refractive_index_at_589_nm": 1.78, "refractive_index_at_589_nm_by_polarisation": {"at 35° from c": 1.69, "at 52° from b": 1.82, "at 44° from b": 1.82}, "birefringence_at_long_wavelengths": 0.119, "birefringence_at_589_nm": 0.135, "abbe_number": 27, "onset_of_direct_absorption_at_1_per_μm_eV": 4.39, "onset_above_band_gap_eV": 0.13, "onset_of_direct_absorption_at_10_per_μm_eV": 5.29, "direct_absorption_at_589_nm_per_μm": 0, "efficiency_of_an_ideal_solar_cell_0.5_μm_thick_by_direct_absorption_percent": 0.0}, "structure": {"cell": {"a": 8.029, "b": 9.342, "c": 12.77, "alpha": 102.39, "beta": 93.37, "gamma": 93.09}, "sites": [["In", "1a", 0.0053, 0.0007, 0.003], ["In", "1a", 0.0903, 0.482, 0.5936], ["In", "1a", 0.6742, 0.3988, 0.4385], ["C", "1a", 0.1429, 0.5563, 0.8944], ["C", "1a", 0.1432, 0.0798, 0.4893], ["C", "1a", 0.1827, 0.6696, 0.1954], ["C", "1a", 0.2445, 0.7975, 0.2673], ["C", "1a", 0.2607, 0.54, 0.1924], ["C", "1a", 0.2935, 0.2166, 0.7036], ["C", "1a", 0.3234, 0.2236, 0.2418], ["C", "1a", 0.3582, 0.3481, 0.7741], ["C", "1a", 0.3729, 0.0871, 0.7035], ["C", "1a", 0.3844, 0.7954, 0.3358], ["C", "1a", 0.402, 0.536, 0.2608], ["C", "1a", 0.4318, 0.6636, 0.8003], ["C", "1a", 0.4649, 0.666, 0.3338], ["C", "1a", 0.5014, 0.3457, 0.8412], ["C", "1a", 0.5141, 0.0865, 0.7714], ["C", "1a", 0.5788, 0.2161, 0.8402], ["C", "1a", 0.5947, 0.3173, 0.1298], ["C", "1a", 0.6185, 0.8005, 0.5481], ["C", "1a", 0.8159, 0.7528, 0.3605], ["C", "1a", 0.9419, 0.1298, 0.6755], ["P", "1a", 0.1091, 0.2093, 0.6122], ["P", "1a", 0.2638, 0.5213, 0.7776], ["P", "1a", 0.4947, 0.3613, 0.2554], ["P", "1a", 0.6502, 0.6721, 0.4242], ["H", "1a", 0.0389, 0.0825, 0.4309], ["H", "1a", 0.0445, 0.469, 0.8867], ["H", "1a", 0.0734, 0.6713, 0.1416], ["H", "1a", 0.0864, 0.6606, 0.8977], ["H", "1a", 0.1497, 0.9685, 0.5022], ["H", "1a", 0.1829, 0.8984, 0.2692], ["H", "1a", 0.2226, 0.562, 0.9676], ["H", "1a", 0.2596, 0.1151, 0.4593], ["H", "1a", 0.2095, 0.4407, 0.1366], ["H", "1a", 0.2416, 0.2226, 0.1704], ["H", "1a", 0.2522, 0.2469, 0.3128], ["H", "1a", 0.3231, -0.0148, 0.6505], ["H", "1a", 0.3757, 0.1167, 0.2338], ["H", "1a", 0.3774, 0.766, 0.7935], ["H", "1a", 0.4326, 0.8963, 0.3908], ["H", "1a", 0.495, 0.6795, 0.8803], ["H", "1a", 0.5215, 0.635, 0.7396], ["H", "1a", 0.504, 0.7643, 0.5796], ["H", "1a", 0.5025, 0.3104, 0.0622], ["H", "1a", 0.5542, 0.4465, 0.8944], ["H", "1a", 0.5747, -0.0145, 0.7711], ["H", "1a", 0.6099, 0.9119, 0.5355], ["H", "1a", 0.6484, 0.2111, 0.1238], ["H", "1a", 0.6899, 0.2164, 0.8927], ["H", "1a", 0.6951, 0.3997, 0.1277], ["H", "1a", 0.725, 0.7985, 0.605], ["H", "1a", 0.7849, 0.8618, 0.3506], ["H", "1a", 0.8298, 0.6831, 0.2817], ["H", "1a", 0.8253, 0.1243, 0.6261], ["H", "1a", 0.929, 0.1993, 0.7545], ["H", "1a", 0.9328, 0.7593, 0.4098], ["H", "1a", 0.9715, 0.0202, 0.685], ["Cl", "1a", 0.0032, 0.2528, 0.992], ["Cl", "1a", 0.1088, 0.741, 0.5871], ["Cl", "1a", 0.2877, 0.9392, 0.0036], ["Cl", "1a", 0.3828, 0.4389, 0.5174], ["Cl", "1a", 0.6562, 0.1392, 0.4429], ["Cl", "1a", 0.7865, 0.4786, 0.642], ["Cl", "1a", 0.8468, 0.8507, 0.8531], ["Cl", "1a", 0.8867, 0.9811, 0.1656], ["Cl", "1a", 0.9774, 0.4028, 0.3901]], "relaxed_in": "r²SCAN+rVV10", "starting_structure": "a measured one from the Crystallography Open Database"}, "ground_state": {"method": "r²SCAN+rVV10", "program": "dft", "energy_above_hull_meV_per_atom": 64, "magnetic_order": "none"}, "notes_on_the_results": {"notes": ["Every transition is moved up by 0.70 eV, which makes the least direct gap 4.37 eV, as in HSE06. The band gap in HSE06 is 4.26 eV, and without phonons nothing is absorbed between the two.", "The transition across r²SCAN+rVV10's least direct gap, at a point near k = (0.5, 0, −0.33), is weak: its Kane energy 2|p|²/m is 0.01 eV, as a mean over polarisations. The first transition at that point whose mean Kane energy is 1 eV or more lies 1.07 eV higher.", "Some polarisation reaches 1 per μm at 4.37 eV, and at 4.70 eV all of them do, a spread of 0.33 eV. The first polarisation lies nearly perpendicular to the ac plane and the last at 17° from c, 84° apart.", "Up to 11 eV, the mean ε₂, smoothed by 0.1 eV, has peaks of 0.51 at 4.8 eV, 4.3 at 5.6 eV and 3.5 at 7.4 eV."]}, "run_times": {"this_property": ["HSE06 single point with band energies (68 atoms, 6 k-points, bands at 8 k-points): 62 s on 32 vCPUs (AMD EPYC).", "r²SCAN+rVV10 single point with independent-particle optics (68 atoms, 24 k-points, 12-point k-mesh for the optics, 317 bands, k·p interpolation between the k-points): 1.9 min on 16 vCPUs (AMD EPYC).", "r²SCAN+rVV10 single point with independent-particle optics (68 atoms, 24 k-points, 1 k-point for the optics, 115 empty bands): 1.8 min on 16 vCPUs (AMD EPYC).", "Together these used 91 vCPU-minutes."]}}